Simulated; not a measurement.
{"formula": "Sr2Rh2Ir", "space_group": "Immm", "property": "Mössbauer parameters", "of": {"nucleus": "193Ir"}, "method": {"name": "r²SCAN", "program": "dft", "known_error": "These runs use the DFT code's usual PAW data, as the ground state did."}, "notes": ["The hyperfine field rests on the calculated magnetic order, leaves out its orbital and dipolar parts, which can be as large, and isn't given as a value. It has hardly been tested at this nucleus, and may be several times off.", "Spin–orbit coupling is left out, which can move the gradients at and beside Ir. In our tests it moved some heavy elements' by next to nothing, and Bi's in Bi₂Se₃ by over half.", "The gradients are those of the magnetic state, whose order, uneven filling of the orbitals or slight distortion can give a site a gradient or an asymmetry that the structure's symmetry forbids.", "The remaining notes are on the crystal's structure and ground state.", "The magnetic orders were compared without spin–orbit coupling, which is strong on Rh, and can change which is lowest.", "r²SCAN can give a metal moments that are too large, or that the real one lacks, and can choose the wrong order."], "caution": "The crystal's structure or ground state is in some doubt; see the notes after the results.", "values": {"sites": {"Ir": {"isomer_shift_mm_per_s": 1.52, "quadrupole_splitting_mm_per_s": 2.86, "Vzz_1e21_V_per_m2": 17.9, "asymmetry": 0.49, "Vzz_axis": "along c", "contact_hyperfine_field_T": null}}}, "structure": {"cell": {"a": 4.506, "b": 5.189, "c": 9.582}, "sites": [["Sr", "4i", 0, 0, 0.3039], ["Rh", "4g", 0, 0.2569, 0], ["Ir", "2b", 0, 0.5, 0.5]], "relaxed_in": "r²SCAN", "starting_structure": "a calculated one from the Alexandria database"}, "ground_state": {"method": "r²SCAN", "program": "dft", "energy_above_hull_meV_per_atom": 37, "magnetic_order": "antiferromagnetic", "kind_of_order_is_decided_in_this_method": false}, "notes_on_the_results": {"notes": ["The parameters are for atoms at rest. Velocities are for the γ ray of 73 keV. The splitting has the sign of eQVzz, for the ground level's tabulated quadrupole moment Q of +751 mb (Stone, IAEA, INDC(NDS)-0833, 2021).", "At Ir the calculation gives a contact hyperfine field of size 4.7 T.", "By Löwdin's projections in the DFT code, Ir's d orbitals hold 8.00 electrons, and dxy + dx²−y² − (dxz + dyz)/2 − dz² is −0.22, with z along the axis of Vzz. These counts move charge from anions to cations, so they compare only between sites with like neighbours, and to about 0.03 electron. A positive imbalance makes Vzz more positive, but uneven p orbitals, which aren't counted, often outweigh it.", "The isomer shift is against Ir metal, from the density at the nucleus by a straight line that is fitted to the measured shifts of 7 sites. So few sites make the known error itself unsure, and five of them are complex ions, which we calculated in salts of our own choice.", "The remaining notes are on the crystal's structure and ground state.", "The magnetic order is undecided, since the lowest states are too close to rank with confidence."]}, "run_times": {"this_property": ["r²SCAN single point with electric field gradients (10 atoms, 1,716 k-points, spin-polarised): 1.8 min on 16 vCPUs (Intel Xeon).", "r²SCAN single point with electric field gradients on a coarser k-mesh as a check (10 atoms, 880 k-points, spin-polarised): 29 s on 16 vCPUs (Intel Xeon).", "r²SCAN single point (10 atoms, 392 k-points, spin-polarised): 24 s on 16 vCPUs (Intel Xeon).", "Together these used 42 vCPU-minutes."]}}